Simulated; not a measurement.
{"step": "CH2NH2* → CHNH2* + H*", "face": "Rh(111)", "about": "Part of a network of reactions for the thermal atomic layer deposition of Rh on itself. The slab was cut from the crystal at rev-vdW-DF2's lattice (a = 3.811 Å), and is 6.6 Å thick, with its lowest 50% of atoms held. In rev-vdW-DF2's tests of this slab with Cl, CO and an adatom, a finer k-mesh than the energies' moved an energy of adsorption by up to 0.01 eV (0.6%), a wider cell (where the site was the same) by 0.04 eV (2.1%), and more held layers by 0.06 eV (3.0%), where the percentages are of those energies' mean size. The clean slab has no moment in rev-vdW-DF2, but r²SCAN+rVV10 has a magnetic state that is 3 meV an atom lower, which isn't used.", "method": "Plane-wave PAW DFT in our DFT code. rev-vdW-DF2 made the structures and vibrations, from starts that learned potentials proposed, and r²SCAN+rVV10, optB88-vdW and RPBE are single points on those structures. optB88-vdW is close kin to rev-vdW-DF2, so their agreement shows little, and RPBE has no dispersion, so it binds large fragments too weakly. A star marks what is adsorbed. Each fragment is alone in its cell on a clean face, where a film that grows is crowded and rough. Energies are electronic, with no zero-point energy unless they say so. The slab is Rh64, with its lowest 32 atoms held, in a cell of 1.01 nm² by 22.5 Å, with a dipole correction. Its k-mesh is 2×2 shifted for structures and 3×3 shifted for energies, which are extrapolated from a Gaussian smearing of 0.2 eV. Each energy had a search for lower electronic states. rev-vdW-DF2's also tested for a magnet, and the other methods have spin only where it found one. Wavenumbers are with the slab held still, so by the reduced mass the stretch of a bond to one of its atoms is too low, by up to about half where that atom is much the lighter. Reactants and products are each at their lowest found, and apart, from runs that aren't among those timed here. Atoms count as bonded within 1.22 times the sum of their covalent radii plus 0.1 Å, and hollows of different stacking aren't told apart.", "search": "The learned potential PET-MAD began 18 scans and 40 guesses with the bonds half made, and refined the lowest, which it also tried at 24 other places. Another learned potential climbed from 32 copies of the lowest tops. DFT tried 1 of the lowest paths, and a lower one may exist. Moves between sites and conformers are taken to be faster than the step. One calculator jumped between all these structures, which is the likely cause of any warning on its trajectory's energy.", "known_errors": ["Against 15 barriers of small molecules on Ru, Rh, Ir and NiAl, derived from measurements (three are those of functionals that match molecular beams, one of them RPBE), the mean absolute error was 0.41 eV (46% of the mean size) in rev-vdW-DF2, 0.50 (55%) in r²SCAN+rVV10, 0.35 (39%) in optB88-vdW and 0.16 (18%) in RPBE. On average rev-vdW-DF2 put the 7 from the gas 0.56 eV (77%) too low, the 5 splittings on the surface 0.29 eV (31%) too low and the 3 recombinations 0.28 eV (22%) too high. In rev-vdW-DF2, 29 differences between them of over 0.2 eV (0.87 on average) were 58% off, and 86% had the right sign. So rev-vdW-DF2 missed our pass mark (0.2 eV and 25%, with differences under 50% off and 85% right in sign). RPBE met it. Trends between faces are barely tested. No measured case had a halogen, a precursor or a large ligand, or was on Mo or a silicide.", "A random 162 steps were searched again on PET-MAD alone, about three times as hard and from another seed. In rev-vdW-DF2 its top was over 0.1 eV lower (about 14% of a typical barrier) in 24, and that much higher in 11. Only 10 of the lower ones were converged saddles that lead to the products, and those were at most 0.5 eV lower.", "As a test of the program alone, VASP made r²SCAN+rVV10 single points on the same structures for 1099 steps of smaller fragments without spin. Its barriers differed from our DFT code's by a mean 0.004 eV (0.6% of their mean size), and by at most 0.03."], "outcome": "The top is a saddle that was converged on DFT's forces, with a negative curvature along its mode. DFT relaxations from its two sides gave the structures before and after it. Those could stop at 0.05 eV/Å, so either may be a shelf and no true minimum.", "top_above_the_reactants_eV": {"rev-vdW-DF2": 0.49, "r²SCAN+rVV10": 0.44, "optB88-vdW": 0.6, "RPBE": 0.61, "range": "0.17 eV, 32% of their mean size (0.16 eV without RPBE)"}, "reaction_energy_eV": {"rev-vdW-DF2": -0.1, "r²SCAN+rVV10": -0.18, "optB88-vdW": 0.01, "RPBE": 0.03, "range": "0.21 eV, of values near zero (0.19 eV without RPBE)", "signs": "too near zero to tell"}, "rates": {"about": "By transition-state theory, at kT/h over the highest in free energy of the top and the two sides, with no tunnelling, diffusion or count of equivalent paths. Where two fragments meet, a constant is per site, and is to be multiplied by both coverages. The adsorbate's atoms vibrate harmonically on a rigid slab, with imaginary modes and those under 50 cm⁻¹ raised to that, which understates the entropy of what is loosely bound.", "°C": [200, 300, 400], "forward": {"rev-vdW-DF2_zero_point_change_to_the_top_eV": -0.15, "rev-vdW-DF2_prefactor_over_the_top_at_300_°C_per_s": "2.9e+12", "log10_rate_constant_per_s": {"rev-vdW-DF2": [8.8, 9.5, 10.0], "r²SCAN+rVV10": [9.3, 9.9, 10.3], "optB88-vdW": [7.7, 8.5, 9.2], "RPBE": [7.5, 8.4, 9.0], "range": [1.8, 1.5, 1.3], "range_without_RPBE": [1.6, 1.4, 1.1]}}, "backward": {"rev-vdW-DF2_zero_point_change_to_the_top_eV": 0.01, "rev-vdW-DF2_prefactor_over_the_top_at_300_°C_per_s": "1.0e+13", "log10_rate_constant_per_s": {"rev-vdW-DF2": [6.6, 7.7, 8.6], "r²SCAN+rVV10": [6.3, 7.5, 8.3], "optB88-vdW": [6.6, 7.7, 8.5], "RPBE": [6.6, 7.8, 8.6], "range": [0.3, 0.3, 0.3], "range_without_RPBE": [0.3, 0.2, 0.3]}}}, "in_rev-vdW-DF2": {"apart": {"CH2NH2*": "C to 1 Rh; N to 1 Rh", "CHNH2*": "C to 2 Rh; N to 1 Rh", "H*": "H to 3 Rh"}, "along_the_path": {"before": {"eV_against_the_top_on_the_structures_mesh": -0.46, "parting_C1–H2_Å": 1.1, "bonded": "C to 1 Rh; N to 1 Rh"}, "top": {"eV_against_the_top_on_the_structures_mesh": 0.0, "parting_C1–H2_Å": 1.55, "bonded": "C to 2 Rh; H to 1 Rh; N to 1 Rh"}, "after": {"eV_against_the_top_on_the_structures_mesh": -0.62, "parting_C1–H2_Å": 3.0, "bonded": "C to 2 Rh; H to 3 Rh; N to 1 Rh"}}, "at_the_top": {"bonds_to_the_slab_Å": {"C1–Rh(s)": [2.06, 2.09], "H2–Rh(s)": [1.62], "N4–Rh(s)": [2.11]}, "own_bonds_Å": {"C1–H3": 1.1, "C1–N4": 1.47, "N4–H5": 1.03, "N4–H6": 1.03}, "bader_charge_e": -0.04, "bader_charges_e": {"C1": 0.09, "H2": -0.0, "H3": 0.06, "N4": -0.96, "H5": 0.39, "H6": 0.39}, "work_function_eV": {"clean": 5.43, "with_it": 4.47}, "d_band_centre_of_the_bonded_atoms_when_clean_eV": -1.77, "largest_move_of_a_slab_atom_Å": 0.15, "wavenumbers_cm-1": "801i 190 224 349 406 533 563 608 874 950 952 1096 1193 1533 1888 2943 3299 3392", "structure_Å": "C1 0.00 0.00 1.68; H2 1.50 -0.39 1.77; H3 -0.24 -0.68 2.51; N4 0.00 1.42 2.05; H5 0.84 1.73 2.56; H6 -0.85 1.70 2.56; Rh(s) -1.30 -0.27 0.10; Rh(s) 1.40 -0.29 0.15; Rh(s) 0.03 2.11 0.05"}}, "run_times": ["a search for a fragment's poses with the learned potential PET-MAD (70 atoms): 210 s on 16 vCPUs (AMD EPYC).", "a search for a step's saddles with the learned potential PET-MAD (70 atoms): 489 s on 16 vCPUs (AMD EPYC).", "rev-vdW-DF2 search for a saddle and its ends in our DFT code, with the learned potential PET-MAD choosing the steps (70 atoms): 563 s on 16 vCPUs (AMD EPYC).", "rev-vdW-DF2 relaxation of a slab in our DFT code (64 atoms): 27 s on 16 vCPUs (AMD EPYC).", "rev-vdW-DF2 single point on a slab in our DFT code, with a search for lower electronic states, 3 runs (64 to 70 atoms): 21 to 295 s each on 16 vCPUs (AMD EPYC).", "r²SCAN+rVV10 single point on a slab in our DFT code, with a search for lower electronic states, 2 runs (64 to 70 atoms): 103 to 202 s each on 16 vCPUs (AMD EPYC).", "optB88-vdW single point on a slab in our DFT code, with a search for lower electronic states, 2 runs (64 to 70 atoms): 43 to 73 s each on 16 vCPUs (AMD EPYC).", "RPBE single point on a slab in our DFT code, with a search for lower electronic states, 2 runs (64 to 70 atoms): 26 to 53 s each on 16 vCPUs (AMD EPYC).", "searches for saddles and their ends with a learned potential, and not DFT (70 atoms): 23 s on one shared H100.", "rev-vdW-DF2 force constants of an adsorbate by finite differences in our DFT code (70 atoms): 627 s on 16 vCPUs (AMD EPYC)."]}